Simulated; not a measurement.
{"material": "Al(001) on CaCO₃(10−14) (calcite structure)", "family": "metal films on ceramics with which they would react", "design": {"metal": "Al(001)", "substrate": "CaCO3(10-14)"}, "interface": "Al(001) on CaCO₃(10−14) (calcite structure)", "metal_structure": "fcc", "model": "A clean film on a clean face, at 0 K. It is strained to a common cell with at least six of its atoms to a layer, and never to a smaller one or a multiple of that, even where the two lattices match, so it usually meets the face at many different sites. The work of adhesion is the work to part them, or twice the metal's surface energy if that is less. The contact angle follows from it by the Young–Dupré equation.", "method": "r²SCAN+rVV10 with PAW at 450 eV, in the DFT code. The learned potential PET-MAD searched for the face's reconstruction and the film's placing, and DFT relaxed the lowest that it found, with the ceramic's lower half held and the film's outer layers rigid. There is no dipole correction. Each material's crystal and surface energy, and an insulator's band edges, were calculated once beforehand, and aren't among this design's timed runs.", "check_against_measurements": {"summary": "This method failed its check. On 45 pairs that would react, changes in the work of adhesion were 1.3 J/m² from those of liquid drops, mostly read at second hand, where 0.45 was allowed and predicting none gives 0.94. Under half of the large changes had the right sign. The drops' works were divided by 0.78, for temperature. A real drop lies on the products of its reaction, while this film lies on the unreacted crystal. The angle was not scored, and the height and any barrier are unchecked.", "properties": {}}, "known_limit": "The work to part is the strained film's, while the metal's surface energy is the unstrained one. The contact angle, the cap on the work of adhesion and any interface energy therefore mix the two, and may be biased where the strain changes the film's area by over 5%, as it does in this cell. The size of that bias wasn't calculated.", "caution": "Some of these results are doubtful; see the notes after them.", "work_of_adhesion_J_per_m2": 0.48, "work_to_part_J_per_m2": 0.48, "work_to_part_before_sides_relax_J_per_m2": 0.92, "work_to_part_by_PET_MAD_J_per_m2": 0.38, "given_back_as_sides_relax_J_per_m2": {"film": 0.15, "ceramic": 0.29}, "contact_angle_degrees": 127, "metal_surface_energy_J_per_m2": 1.2, "ceramic_surface_energy_mean_of_both_faces_J_per_m2": 0.64, "first_layer_above_highest_ceramic_atom_angstrom": 1.7, "first_layer_to_nearest_ceramic_atom": {"Al–O": {"least_angstrom": 1.88, "mean_angstrom": 3.02, "film_atoms": 14, "film_atoms_near_the_least": 5, "near_means_within_angstrom": 0.35}, "Al–Ca": {"least_angstrom": 3.23, "mean_angstrom": 3.57, "film_atoms": 14, "film_atoms_near_the_least": 8, "near_means_within_angstrom": 0.35}, "Al–C": {"least_angstrom": 2.9, "mean_angstrom": 3.57, "film_atoms": 14, "film_atoms_near_the_least": 5, "near_means_within_angstrom": 0.35}}, "in_the_top_angstrom_of_a_cell_of_the_bare_face": "4 O, 2 C and 2 Ca", "area_angstrom2": 120.4, "film_principal_strains": [0.0648, 0.0151], "angle_as_laid_between_film_shortest_in_plane_bond_and_face_shortest_repeat_degrees": 11.4, "k_mesh": [3, 2, 1], "electron_barrier_with_HSE06_edges_eV": 2.72, "ceramic_HSE06_gap_on_its_mesh_eV": 7.19, "barrier_range_over_the_middle_atoms_eV": 0.58, "barrier_definition": "The bulk's HSE06 conduction edge, lined up on the electrostatic potential at the slab's middle atoms, less the slab's r²SCAN+rVV10 Fermi level. The range is the span of those atoms' line-ups. That span is between single sites of a thin, relaxed slab, and isn't the mean's error. In 173 test designs the innermost atoms alone moved the mean by at most about 0.25 eV.", "bulk_HSE06_and_r2SCAN_edges_seconds_on_16_CPUs": 52, "crystals": ["CaCO₃ is indexed in R-3c, with a = 4.994 Å, c = 16.799 Å, as DFT relaxed it. It started from the Crystallography Open Database's entry 9000965, which PET-MAD relaxed first."], "structure_relaxed_by_PET_MAD": {"cell_angstrom": [[-9.463, 0.0, 0.0], [-1.557, -12.725, 0.0], [0.0, 0.0, 26.9]], "elements": ["O", "O", "O", "O", "O", "O", "Ca", "Ca", "Ca", "C", "C", "C", "C", "C", "C", "O", "O", "O", "Ca", "Ca", "Ca", "O", "O", "O", "O", "O", "O", "O", "O", "O", "O", "O", "O", "O", "O", "O", "Ca", "Ca", "Ca", "C", "C", "C", "C", "C", "C", "O", "O", "O", "Ca", "Ca", "Ca", "O", "O", "O", "O", "O", "O", "O", "O", "O", "O", "O", "O", "O", "O", "O", "Ca", "Ca", "Ca", "C", "C", "C", "C", "C", "C", "O", "O", "O", "Ca", "Ca", "Ca", "O", "O", "O", "O", "O", "O", "O", "O", "O", "Al", "Al", "Al", "Al", "Al", "Al", "Al", "Al", "Al", "Al", "Al", "Al", "Al", "Al", "Al", "Al", "Al", "Al", "Al", "Al", "Al", "Al", "Al", "Al", "Al", "Al", "Al", "Al", "Al", "Al", "Al", "Al", "Al", "Al", "Al", "Al", "Al", "Al", "Al", "Al", "Al", "Al", "Al", "Al", "Al", "Al", "Al", "Al", "Al", "Al", "Al", "Al", "Al", "Al", "Al", "Al"], "positions_angstrom": [[-9.842, -8.112, 5.501], [-7.207, -12.354, 5.501], [-3.015, -3.87, 5.501], [-5.586, -7.35, 5.5], [-2.951, -11.592, 5.5], [-8.222, -3.108, 5.5], [-9.241, -11.637, 6.257], [-5.049, -3.153, 6.257], [-2.414, -7.395, 6.257], [-2.728, -10.549, 6.18], [-7.999, -2.065, 6.18], [-5.363, -6.307, 6.18], [-8.808, -8.376, 6.18], [-6.173, -12.618, 6.18], [-1.981, -4.134, 6.18], [-3.488, -9.5, 6.097], [-8.759, -1.017, 6.097], [-6.123, -5.259, 6.097], [-5.843, -9.492, 6.256], [-1.65, -1.008, 6.256], [-8.478, -5.25, 6.256], [-8.206, -9.523, 6.095], [-4.014, -1.039, 6.095], [-1.379, -5.281, 6.095], [-1.699, -10.497, 6.98], [-6.969, -2.014, 6.98], [-4.334, -6.256, 6.98], [-8.304, -7.477, 6.979], [-5.669, -11.718, 6.979], [-1.476, -3.235, 6.979], [-5.837, -8.748, 8.45], [-1.645, -0.264, 8.45], [-8.472, -4.506, 8.45], [-1.745, -7.721, 8.451], [-8.573, -11.963, 8.451], [-4.381, -3.479, 8.451], [-7.845, -7.813, 9.227], [-5.21, -12.055, 9.227], [-1.018, -3.572, 9.227], [-8.234, -10.995, 9.227], [-4.042, -2.511, 9.227], [-1.407, -6.753, 9.227], [-4.82, -8.874, 9.227], [-0.628, -0.39, 9.227], [-7.456, -4.632, 9.227], [-8.913, -9.902, 9.227], [-4.721, -1.419, 9.227], [-2.085, -5.661, 9.227], [-1.796, -9.934, 9.227], [-7.066, -1.451, 9.227], [-4.431, -5.692, 9.227], [-6.777, -5.724, 9.227], [-4.142, -9.966, 9.227], [-9.412, -1.483, 9.227], [-9.874, -6.889, 10.039], [-7.235, -11.128, 10.03], [-3.061, -2.656, 10.059], [-1.835, -12.136, 9.981], [-7.15, -3.67, 10.036], [-4.49, -7.934, 10.053], [-1.444, -8.366, 12.532], [-7.33, -0.514, 11.545], [-4.803, -5.047, 11.472], [-7.418, -8.105, 11.526], [-4.493, -12.343, 11.578], [-0.432, -3.906, 11.621], [-11.007, -12.366, 12.225], [-6.694, -3.977, 12.285], [-3.896, -8.381, 12.387], [-7.099, -7.216, 12.375], [-4.31, -11.123, 11.965], [-9.667, -2.845, 12.291], [-10.041, -9.268, 12.723], [-6.304, -0.745, 12.243], [-3.77, -5.123, 12.208], [-7.705, -6.095, 12.412], [-5.282, -10.295, 12.051], [-0.946, -1.818, 12.208], [-7.504, -10.334, 12.205], [-3.267, -1.809, 12.263], [-10.105, -6.151, 12.253], [-9.899, -10.28, 11.964], [-5.64, -1.83, 12.145], [-2.993, -6.124, 12.169], [-6.128, -7.482, 13.222], [-3.135, -10.681, 12.21], [-8.6, -2.8, 13.055], [-9.142, -9.142, 13.691], [-7.436, -12.527, 13.068], [-3.52, -4.12, 13.025], [-7.173, -4.862, 15.645], [-3.854, -4.318, 14.937], [-1.551, -3.113, 15.65], [-8.502, -2.32, 14.958], [-6.205, -7.559, 15.19], [-3.476, -6.91, 15.586], [-10.022, -5.842, 15.554], [-6.668, -12.666, 14.8], [-5.397, -10.365, 15.509], [-2.723, -9.556, 15.557], [-9.171, -8.505, 15.455], [-5.762, -2.47, 15.309], [-4.171, -13.26, 15.512], [-10.996, -12.378, 15.539], [-9.176, -4.065, 17.481], [-6.412, -3.19, 17.663], [-3.623, -2.299, 17.41], [-0.71, -1.344, 17.54], [-8.17, -6.79, 17.468], [-5.331, -5.902, 17.438], [-2.528, -5.013, 17.452], [-10.01, -10.47, 17.329], [-7.284, -9.49, 17.34], [-4.426, -8.627, 17.525], [-1.567, -7.734, 17.444], [-8.785, -13.201, 17.094], [-6.146, -12.222, 17.483], [-3.399, -11.374, 17.462], [-7.289, -4.983, 19.405], [-4.474, -4.074, 19.405], [-1.66, -3.165, 19.405], [-8.307, -2.256, 19.405], [-6.271, -7.71, 19.405], [-3.456, -6.801, 19.405], [-10.104, -5.892, 19.405], [-8.068, -11.346, 19.405], [-5.253, -10.437, 19.405], [-2.438, -9.528, 19.405], [-9.086, -8.619, 19.405], [-5.493, -1.347, 19.405], [-4.235, -13.164, 19.405], [-10.882, -12.255, 19.405], [-9.206, -4.074, 21.4], [-6.391, -3.165, 21.4], [-3.576, -2.256, 21.4], [-0.761, -1.347, 21.4], [-8.188, -6.801, 21.4], [-5.373, -5.892, 21.4], [-2.558, -4.983, 21.4], [-9.984, -10.437, 21.4], [-7.169, -9.528, 21.4], [-4.354, -8.619, 21.4], [-1.54, -7.71, 21.4], [-8.966, -13.164, 21.4], [-6.151, -12.255, 21.4], [-3.336, -11.346, 21.4]]}, "structure_relaxed_by_DFT": {"cell_angstrom": [[-9.463, 0.0, 0.0], [-1.557, -12.725, 0.0], [0.0, 0.0, 26.9]], "elements": ["O", "O", "O", "O", "O", "O", "Ca", "Ca", "Ca", "C", "C", "C", "C", "C", "C", "O", "O", "O", "Ca", "Ca", "Ca", "O", "O", "O", "O", "O", "O", "O", "O", "O", "O", "O", "O", "O", "O", "O", "Ca", "Ca", "Ca", "C", "C", "C", "C", "C", "C", "O", "O", "O", "Ca", "Ca", "Ca", "O", "O", "O", "O", "O", "O", "O", "O", "O", "O", "O", "O", "O", "O", "O", "Ca", "Ca", "Ca", "C", "C", "C", "C", "C", "C", "O", "O", "O", "Ca", "Ca", "Ca", "O", "O", "O", "O", "O", "O", "O", "O", "O", "Al", "Al", "Al", "Al", "Al", "Al", "Al", "Al", "Al", "Al", "Al", "Al", "Al", "Al", "Al", "Al", "Al", "Al", "Al", "Al", "Al", "Al", "Al", "Al", "Al", "Al", "Al", "Al", "Al", "Al", "Al", "Al", "Al", "Al", "Al", "Al", "Al", "Al", "Al", "Al", "Al", "Al", "Al", "Al", "Al", "Al", "Al", "Al", "Al", "Al", "Al", "Al", "Al", "Al", "Al", "Al"], "positions_angstrom": [[-9.842, -8.112, 5.501], [-7.207, -12.354, 5.501], [-3.015, -3.87, 5.501], [-5.586, -7.35, 5.5], [-2.951, -11.592, 5.5], [-8.222, -3.108, 5.5], [-9.241, -11.637, 6.257], [-5.049, -3.153, 6.257], [-2.414, -7.395, 6.257], [-2.728, -10.549, 6.18], [-7.999, -2.065, 6.18], [-5.363, -6.307, 6.18], [-8.808, -8.376, 6.18], [-6.173, -12.618, 6.18], [-1.981, -4.134, 6.18], [-3.488, -9.5, 6.097], [-8.759, -1.017, 6.097], [-6.123, -5.259, 6.097], [-5.843, -9.492, 6.256], [-1.65, -1.008, 6.256], [-8.478, -5.25, 6.256], [-8.206, -9.523, 6.095], [-4.014, -1.039, 6.095], [-1.379, -5.281, 6.095], [-1.699, -10.497, 6.98], [-6.969, -2.014, 6.98], [-4.334, -6.256, 6.98], [-8.304, -7.477, 6.979], [-5.669, -11.718, 6.979], [-1.476, -3.235, 6.979], [-5.837, -8.748, 8.45], [-1.645, -0.264, 8.45], [-8.472, -4.506, 8.45], [-1.745, -7.721, 8.451], [-8.573, -11.963, 8.451], [-4.381, -3.479, 8.451], [-7.845, -7.813, 9.227], [-5.21, -12.055, 9.227], [-1.018, -3.572, 9.227], [-8.234, -10.995, 9.227], [-4.042, -2.511, 9.227], [-1.407, -6.753, 9.227], [-4.82, -8.874, 9.227], [-0.628, -0.39, 9.227], [-7.456, -4.632, 9.227], [-8.913, -9.902, 9.227], [-4.721, -1.419, 9.227], [-2.085, -5.661, 9.227], [-1.796, -9.934, 9.227], [-7.066, -1.451, 9.227], [-4.431, -5.692, 9.227], [-6.777, -5.724, 9.227], [-4.142, -9.966, 9.227], [-9.412, -1.483, 9.227], [-9.858, -6.874, 10.011], [-7.235, -11.126, 10.026], [-3.058, -2.655, 10.048], [-1.817, -12.128, 9.952], [-7.139, -3.665, 10.019], [-4.475, -7.925, 10.028], [-1.388, -8.368, 12.331], [-7.329, -0.544, 11.45], [-4.815, -5.1, 11.437], [-7.374, -8.122, 11.449], [-4.438, -12.338, 11.51], [-0.406, -3.918, 11.54], [-10.962, -12.368, 12.216], [-6.646, -3.964, 12.291], [-3.825, -8.37, 12.365], [-7.059, -7.234, 12.31], [-4.243, -11.105, 11.851], [-9.632, -2.835, 12.183], [-9.975, -9.236, 12.616], [-6.274, -0.746, 12.122], [-3.764, -5.126, 12.16], [-7.639, -6.102, 12.325], [-5.211, -10.272, 11.925], [-0.914, -1.813, 12.06], [-7.415, -10.298, 12.272], [-3.228, -1.81, 12.293], [-10.052, -6.134, 12.263], [-9.804, -10.306, 11.95], [-5.59, -1.815, 11.998], [-2.94, -6.088, 12.088], [-6.136, -7.548, 13.191], [-3.064, -10.658, 12.071], [-8.585, -2.78, 12.959], [-9.095, -9.008, 13.585], [-7.423, -12.531, 12.95], [-3.578, -4.131, 12.996], [-7.197, -4.858, 15.513], [-3.97, -4.336, 14.938], [-1.576, -3.139, 15.508], [-8.509, -2.328, 14.897], [-6.148, -7.486, 15.144], [-3.405, -6.916, 15.466], [-10.05, -5.83, 15.48], [-6.647, -12.664, 14.688], [-5.322, -10.461, 15.413], [-2.622, -9.594, 15.476], [-9.225, -8.526, 15.395], [-5.798, -2.409, 15.226], [-4.131, -13.256, 15.421], [-10.949, -12.363, 15.467], [-9.179, -4.066, 17.35], [-6.411, -3.212, 17.55], [-3.638, -2.318, 17.282], [-0.726, -1.37, 17.403], [-8.153, -6.803, 17.31], [-5.318, -5.881, 17.314], [-2.534, -5.007, 17.326], [-9.962, -10.483, 17.239], [-7.256, -9.505, 17.191], [-4.426, -8.621, 17.356], [-1.573, -7.722, 17.346], [-8.878, -13.221, 17.133], [-6.15, -12.278, 17.363], [-3.382, -11.385, 17.369], [-7.283, -5.002, 19.237], [-4.468, -4.093, 19.237], [-1.653, -3.184, 19.237], [-8.301, -2.275, 19.237], [-6.265, -7.729, 19.237], [-3.45, -6.82, 19.237], [-10.098, -5.911, 19.237], [-8.061, -11.365, 19.237], [-5.246, -10.456, 19.237], [-2.432, -9.547, 19.237], [-9.079, -8.638, 19.237], [-5.486, -1.366, 19.237], [-4.228, -13.183, 19.237], [-10.876, -12.274, 19.237], [-9.199, -4.093, 21.232], [-6.385, -3.184, 21.232], [-3.57, -2.275, 21.232], [-0.755, -1.366, 21.232], [-8.181, -6.82, 21.232], [-5.366, -5.911, 21.232], [-2.552, -5.002, 21.232], [-9.978, -10.456, 21.232], [-7.163, -9.547, 21.232], [-4.348, -8.638, 21.232], [-1.533, -7.729, 21.232], [-8.96, -13.183, 21.232], [-6.145, -12.274, 21.232], [-3.33, -11.365, 21.232]]}, "notes_on_the_results": {"warnings": ["The first layer's atoms have moved sideways against one another by 0.6 Å in rms, so that layer has turned or rearranged under the rest of the film, and the results are for that structure. In PET-MAD this placing takes 0.38 J/m² to part, against a median of 0.33 for all 16.", "The ceramic's top, from which the height is taken, is at its highest O, and 0.62 Å above the bare face's. Of the atoms in its outer 1 Å, 3 of 13 O have risen by 0.23 to 0.86 Å, 1 of 6 C has risen by 0.34 Å, 1 of 6 Ca has risen by 0.17 Å, 6 of 13 O have sunk by 0.26 to 0.89 Å and 3 of 6 C have sunk by 0.11 to 0.42 Å. The rest have kept their heights within 0.1 Å.", "Relaxed from where they part, the two sides would give 0.54 J/m². The work to part is less, since a side lies lower when it's relaxed as it was first made.", "By PET-MAD's energies of known phases, these two would react, by 0.87 eV an atom. This is their contact before any new phase has grown."]}, "run_times": ["search of a film's placings with PET-MAD (146 atoms): 343 s on 16 vCPUs (AMD EPYC).", "r²SCAN+rVV10 relaxation of a slab, 6 runs (56 to 146 atoms): 42 to 934 s each on 16 vCPUs (AMD EPYC).", "r²SCAN+rVV10 levels of a slab (146 atoms): 50 s on 16 vCPUs (AMD EPYC)."]}